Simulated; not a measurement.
{"formula": "Ti3NbPd", "space_group": "C2/m", "property": "electric field gradients and quadrupole couplings", "method": {"name": "r²SCAN", "program": "our DFT code", "known_error": "In our tests on 74 crystals, 83 quadrupole couplings of various elements lay typically 10% from the measured ones, and within 25% four times in five, though small ones can be far off."}, "notes": ["The gradients are for atoms at rest. Vzz is the tensor's principal value of largest size. A coupling is the size of eQVzz/h, for the isotope's tabulated quadrupole moment Q (Stone, IAEA, INDC(NDS)-0833, 2021). A site's number counts its element's sites in the structure's order.", "The gradient at Pd is what is left of large parts that cancel. In our repeats of gradients over 0.3 × 10²¹ V/m² that passed our other checks, our DFT code's and VASP's sizes differed by over a quarter at 3 of 36 sites of Pd and 12 of 55 of Pt."], "caution": "Some of these results are doubtful; see the notes after them.", "structure": {"cell": {"a": 9.956, "b": 3.298, "c": 10.111, "beta": 91.47}, "sites": [["Ti", "4i", 0.0347, 0, 0.3485], ["Ti", "4i", 0.2592, 0, 0.7581], ["Ti", "4i", 0.4463, 0, 0.1405], ["Nb", "4i", 0.3393, 0, 0.4472], ["Pd", "4i", 0.143, 0, 0.0549]], "relaxed_in": "r²SCAN", "starting_structure": "a calculated one from the Alexandria database"}, "values": {"sites": {"Ti1": {"Vzz_1e21_V_per_m2": 2.15, "asymmetry": 0.64, "isotope": "49Ti", "quadrupole_coupling_size_MHz": 12.8, "highest_NQR_line_MHz": 2.63}, "Ti2": {"Vzz_1e21_V_per_m2": 1.4, "asymmetry": 0.55, "isotope": "49Ti", "quadrupole_coupling_size_MHz": 8.38, "highest_NQR_line_MHz": 1.74}, "Ti3": {"Vzz_1e21_V_per_m2": -2.15, "asymmetry": 0.78, "isotope": "49Ti", "quadrupole_coupling_size_MHz": 12.9, "highest_NQR_line_MHz": 2.58}, "Nb": {"Vzz_1e21_V_per_m2": 5.73, "asymmetry": 0.45, "Vzz_axis": "at 39° to its shortest bond (to Nb)", "isotope": "93Nb", "quadrupole_coupling_size_MHz": 44.3, "highest_NQR_line_MHz": 7.26}, "Pd": {"Vzz_1e21_V_per_m2": -6.44, "asymmetry": 0.95, "isotope": "105Pd", "quadrupole_coupling_size_MHz": 103, "highest_NQR_line_MHz": 27.4}}}, "ground_state": {"method": "r²SCAN", "program": "our DFT code", "energy_above_hull_meV_per_atom": 68, "magnetic_order": "none"}, "notes_on_the_results": {"notes": ["By Löwdin's projections, Nb's d orbitals hold 4.62 electrons, and dxy + dx²−y² − (dxz + dyz)/2 − dz² is −0.05, with z along the axis of Vzz. These counts move charge from anions to cations, so they compare only between sites with like neighbours, and to about 0.03 electron. A positive imbalance makes Vzz more positive, but uneven p orbitals, which aren't counted, often outweigh it.", "At Ti1, Ti2, Ti3 and Pd, a coarser mesh of k-points may change the gradient by up to a quarter, or by 0.04 × 10²¹ V/m² where it is small.", "Where the asymmetry is near 1, Vzz's sign and axis say little."]}, "run_times": {"this_property": ["Our DFT code, r²SCAN single point with electric field gradients, 2 runs (10 atoms): 20 s (1,176 k-points) and 53 s (2,400 k-points) on 16 vCPUs (AMD EPYC).", "Our DFT code, r²SCAN single point (10 atoms, 576 k-points): 17 s on 16 vCPUs (AMD EPYC).", "Together these used 24 vCPU-minutes."]}}